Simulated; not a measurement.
{"material": "Ga(010) on HfO₂(001) (baddeleyite structure)", "family": "metal films on oxides and halides", "design": {"metal": "Ga(010)", "substrate": "HfO2(001)"}, "interface": "Ga(010) on HfO₂(001) (baddeleyite structure)", "metal_structure": "α-gallium", "model": "A clean film on a clean face, at 0 K. It is strained to a common cell with at least six of its atoms to a layer, and never to a smaller one or a multiple of that, even where the two lattices match, so it usually meets the face at many different sites. The work of adhesion is the work to part them, or twice the metal's surface energy if that is less. The contact angle follows from it by the Young–Dupré equation.", "method": "r²SCAN+rVV10 with PAW at 450 eV, in the DFT code. The learned potential PET-MAD searched for the face's reconstruction and the film's placing, and DFT relaxed the lowest that it found, with the ceramic's lower half held and the film's outer layers rigid. There is no dipole correction. Each material's crystal and surface energy, and an insulator's band edges, were calculated once beforehand, and aren't among this design's timed runs.", "check_against_measurements": {"summary": "The work of adhesion was compared with published wetting, mostly read at second hand (Harding 1970, Ogino 1973, Li 1992, Gladkikh 2015, and others). Nearly all is of liquid drops, whose works were divided by 0.78, the median ratio of the liquids' measured tensions to the calculated surface energies. On 46 pairs, changes were 0.73 J/m² off, against 0.84 for predicting none, but changes of substrate alone were no better than predicting none, and Fe, Co and Ni on silica came out about 1 J/m² too low. So the least change is supported only for a change of metal. A single contact angle, fitted to all pairs, does better, at 0.60. Pairs that reacted in the laboratory were left out, though some are allowed here, such as Ti on MgO. The angle was not scored, and the height and the barrier are unchecked. Three pairs that were found later, on Y₂O₃ and BaTiO₃, were missed by 0.4 to 0.6 J/m², and leave those figures nearly as they are. Only 16 of the listed crystals were compared, so the rest are unchecked, as are films of Sb, Bi and compounds.", "properties": {"work of adhesion": {"bar": "missed, with an error in a change of 0.73 J/m² where at most 0.45 was allowed, and 73% of signs right where 80% were needed", "least_change_taken_as_resolved": "0.8 J/m²"}}, "failed": {"a work of adhesion's change between two substrates": "an error in a change of 0.68 J/m², against a bar of 0.45 and 0.60 for predicting no change"}}, "known_limit": "The work to part is the strained film's, while the metal's surface energy is the unstrained one. The contact angle, the cap on the work of adhesion and any interface energy therefore mix the two, and may be biased where the strain changes the film's area by over 5%, as it does in this cell. The size of that bias wasn't calculated.", "caution": "Some of these results are doubtful; see the notes after them.", "work_of_adhesion_J_per_m2": 0.97, "work_to_part_J_per_m2": 0.97, "work_to_part_before_sides_relax_J_per_m2": 1.53, "work_to_part_by_PET_MAD_J_per_m2": 0.81, "given_back_as_sides_relax_J_per_m2": {"film": 0.19, "ceramic": 0.37}, "contact_angle_degrees": 106, "metal_surface_energy_J_per_m2": 1.32, "ceramic_surface_energy_mean_of_both_faces_J_per_m2": 2.01, "first_layer_above_highest_ceramic_atom_angstrom": 1.67, "first_layer_to_nearest_ceramic_atom": {"Ga–O": {"least_angstrom": 1.96, "mean_angstrom": 2.43, "film_atoms": 10, "film_atoms_near_the_least": 6, "near_means_within_angstrom": 0.35}, "Ga–Hf": {"least_angstrom": 2.76, "mean_angstrom": 3.17, "film_atoms": 10, "film_atoms_near_the_least": 4, "near_means_within_angstrom": 0.35}}, "in_the_top_angstrom_of_a_cell_of_the_bare_face": "2 O and 1 Hf", "area_angstrom2": 105.6, "film_principal_strains": [0.0344, 0.0192], "angle_as_laid_between_film_shortest_in_plane_bond_and_face_shortest_repeat_degrees": 7.0, "k_mesh": [3, 3, 1], "electron_barrier_with_HSE06_edges_eV": 1.37, "ceramic_HSE06_gap_on_its_mesh_eV": 5.71, "barrier_range_over_the_middle_atoms_eV": 0.55, "barrier_definition": "The bulk's HSE06 conduction edge, lined up on the electrostatic potential at the slab's middle atoms, less the slab's r²SCAN+rVV10 Fermi level. The range is the span of those atoms' line-ups. That span is between single sites of a thin, relaxed slab, and isn't the mean's error. In 173 test designs the innermost atoms alone moved the mean by at most about 0.25 eV.", "bulk_HSE06_and_r2SCAN_edges_seconds_on_16_CPUs": 60, "crystals": ["HfO₂ is indexed in P21/c, with a = 5.092 Å, b = 5.184 Å, c = 5.259 Å, β = 99.3°, as DFT relaxed it.", "Ga is indexed in Cmce, with a = 4.461 Å, b = 7.564 Å, c = 4.491 Å, as DFT relaxed it."], "structure_relaxed_by_PET_MAD": {"cell_angstrom": [[10.185, 0.0, 0.0], [0.0, 10.368, 0.0], [0.0, 0.0, 31.696]], "elements": ["O", "O", "O", "O", "O", "O", "O", "O", "Hf", "Hf", "Hf", "Hf", "Hf", "Hf", "Hf", "Hf", "O", "O", "O", "O", "O", "O", "O", "O", "O", "O", "O", "O", "O", "O", "O", "O", "Hf", "Hf", "Hf", "Hf", "Hf", "Hf", "Hf", "Hf", "O", "O", "O", "O", "O", "O", "O", "O", "O", "O", "O", "O", "O", "O", "O", "O", "Hf", "Hf", "Hf", "Hf", "Hf", "Hf", "Hf", "Hf", "O", "O", "O", "O", "O", "O", "O", "O", "O", "O", "O", "O", "O", "O", "O", "O", "Hf", "Hf", "Hf", "Hf", "Hf", "Hf", "Hf", "Hf", "O", "O", "O", "O", "O", "O", "O", "O", "Ga", "Ga", "Ga", "Ga", "Ga", "Ga", "Ga", "Ga", "Ga", "Ga", "Ga", "Ga", "Ga", "Ga", "Ga", "Ga", "Ga", "Ga", "Ga", "Ga", "Ga", "Ga", "Ga", "Ga", "Ga", "Ga", "Ga", "Ga", "Ga", "Ga", "Ga", "Ga", "Ga", "Ga", "Ga", "Ga", "Ga", "Ga", "Ga", "Ga", "Ga", "Ga", "Ga", "Ga", "Ga", "Ga", "Ga", "Ga", "Ga", "Ga", "Ga", "Ga", "Ga", "Ga", "Ga", "Ga", "Ga", "Ga", "Ga", "Ga"], "positions_angstrom": [[1.488, 1.514, 5.5], [1.488, 6.698, 5.5], [6.58, 1.514, 5.5], [6.58, 6.698, 5.5], [3.794, 4.166, 5.854], [3.794, 9.35, 5.854], [8.887, 4.166, 5.854], [8.887, 9.35, 5.854], [0.268, 0.239, 6.414], [0.268, 5.422, 6.414], [5.36, 0.239, 6.414], [5.36, 5.422, 6.414], [2.623, 2.762, 6.657], [2.623, 7.946, 6.657], [7.715, 2.762, 6.657], [7.715, 7.946, 6.657], [4.128, 1.546, 7.155], [4.128, 6.73, 7.155], [9.22, 1.546, 7.155], [9.22, 6.73, 7.155], [1.038, 3.871, 7.583], [1.038, 9.055, 7.583], [6.131, 3.871, 7.583], [6.131, 9.055, 7.583], [1.408, 1.202, 8.057], [1.408, 6.386, 8.057], [6.501, 1.202, 8.057], [6.501, 6.386, 8.057], [3.356, 3.508, 8.587], [3.356, 8.692, 8.587], [8.449, 3.508, 8.587], [8.449, 8.692, 8.587], [5.029, 2.372, 8.974], [5.029, 7.555, 8.974], [10.122, 2.372, 8.974], [10.122, 7.555, 8.974], [2.172, 4.947, 9.362], [2.172, 10.131, 9.362], [7.265, 4.947, 9.362], [7.265, 10.131, 9.362], [3.828, 0.927, 9.732], [3.828, 6.111, 9.732], [8.92, 0.927, 9.732], [8.92, 6.111, 9.732], [0.587, 3.844, 10.377], [0.587, 9.028, 10.377], [5.68, 3.844, 10.377], [5.68, 9.028, 10.377], [1.056, 1.318, 10.7], [1.065, 6.499, 10.712], [6.164, 1.317, 10.715], [6.149, 6.503, 10.718], [2.943, 4.242, 11.221], [2.949, 9.409, 11.24], [8.042, 4.22, 11.241], [8.03, 9.426, 11.245], [4.593, 0.21, 11.596], [4.575, 5.395, 11.599], [9.668, 0.228, 11.611], [9.685, 5.387, 11.601], [1.722, 2.824, 11.97], [1.712, 8.01, 12.011], [6.818, 2.817, 12.02], [6.814, 8.007, 11.99], [3.416, 1.688, 12.349], [3.385, 6.813, 12.467], [8.48, 1.638, 12.491], [8.492, 6.845, 12.387], [0.233, 3.917, 12.948], [0.19, 9.141, 12.975], [5.32, 3.974, 12.97], [5.321, 9.111, 12.953], [0.651, 1.31, 13.417], [0.676, 6.476, 13.433], [5.749, 1.294, 13.447], [5.753, 6.512, 13.485], [2.622, 3.687, 13.805], [2.564, 8.815, 13.833], [7.698, 3.637, 13.853], [7.694, 8.833, 13.866], [4.108, 2.368, 14.22], [4.153, 7.693, 14.241], [9.302, 2.517, 14.28], [9.255, 7.589, 14.208], [1.482, 4.999, 14.675], [1.393, 10.21, 14.638], [6.474, 4.971, 14.613], [6.537, 10.172, 14.673], [3.051, 0.923, 15.004], [2.974, 6.415, 15.341], [8.057, 1.2, 15.292], [8.243, 6.094, 15.099], [5.294, 3.444, 15.517], [4.924, 9.169, 15.47], [-0.162, 4.101, 15.469], [0.229, 8.613, 15.554], [18.432, 1.358, 17.3], [12.44, 3.57, 17.136], [10.525, 7.828, 17.357], [16.412, 5.813, 17.234], [14.574, 9.498, 17.38], [11.009, 1.221, 17.072], [15.303, 3.341, 17.455], [13.051, 7.124, 17.301], [19.229, 5.289, 16.881], [17.34, 9.255, 17.308], [17.753, 3.729, 18.508], [11.381, 5.472, 18.623], [9.446, 9.837, 18.648], [15.58, 7.594, 18.737], [13.458, 1.585, 18.521], [10.137, 3.098, 18.603], [14.138, 5.255, 18.675], [12.133, 9.639, 18.604], [18.369, 7.288, 18.594], [16.106, 1.05, 18.555], [10.457, 2.523, 20.99], [14.531, 4.597, 20.99], [12.494, 8.744, 20.99], [18.604, 6.67, 20.99], [16.568, 0.45, 20.99], [19.277, 0.118, 20.99], [13.166, 2.192, 20.99], [11.129, 6.339, 20.99], [17.24, 4.265, 20.99], [15.203, 8.412, 20.99], [9.438, 4.597, 22.414], [13.512, 6.67, 22.414], [11.475, 0.45, 22.414], [17.586, 8.744, 22.414], [15.549, 2.523, 22.414], [18.258, 2.192, 22.414], [12.147, 4.265, 22.414], [10.11, 8.412, 22.414], [16.221, 6.339, 22.414], [14.184, 0.118, 22.414], [18.604, 1.487, 24.771], [12.494, 3.56, 24.771], [10.457, 7.707, 24.771], [16.568, 5.634, 24.771], [14.531, 9.781, 24.771], [11.129, 1.155, 24.771], [15.203, 3.228, 24.771], [13.166, 7.376, 24.771], [19.277, 5.302, 24.771], [17.24, 9.449, 24.771], [17.586, 3.56, 26.196], [11.475, 5.634, 26.196], [9.438, 9.781, 26.196], [15.549, 7.707, 26.196], [13.512, 1.487, 26.196], [10.11, 3.228, 26.196], [14.184, 5.302, 26.196], [12.147, 9.449, 26.196], [18.258, 7.376, 26.196], [16.221, 1.155, 26.196]]}, "structure_relaxed_by_DFT": {"cell_angstrom": [[10.185, 0.0, 0.0], [0.0, 10.368, 0.0], [0.0, 0.0, 31.696]], "elements": ["O", "O", "O", "O", "O", "O", "O", "O", "Hf", "Hf", "Hf", "Hf", "Hf", "Hf", "Hf", "Hf", "O", "O", "O", "O", "O", "O", "O", "O", "O", "O", "O", "O", "O", "O", "O", "O", "Hf", "Hf", "Hf", "Hf", "Hf", "Hf", "Hf", "Hf", "O", "O", "O", "O", "O", "O", "O", "O", "O", "O", "O", "O", "O", "O", "O", "O", "Hf", "Hf", "Hf", "Hf", "Hf", "Hf", "Hf", "Hf", "O", "O", "O", "O", "O", "O", "O", "O", "O", "O", "O", "O", "O", "O", "O", "O", "Hf", "Hf", "Hf", "Hf", "Hf", "Hf", "Hf", "Hf", "O", "O", "O", "O", "O", "O", "O", "O", "Ga", "Ga", "Ga", "Ga", "Ga", "Ga", "Ga", "Ga", "Ga", "Ga", "Ga", "Ga", "Ga", "Ga", "Ga", "Ga", "Ga", "Ga", "Ga", "Ga", "Ga", "Ga", "Ga", "Ga", "Ga", "Ga", "Ga", "Ga", "Ga", "Ga", "Ga", "Ga", "Ga", "Ga", "Ga", "Ga", "Ga", "Ga", "Ga", "Ga", "Ga", "Ga", "Ga", "Ga", "Ga", "Ga", "Ga", "Ga", "Ga", "Ga", "Ga", "Ga", "Ga", "Ga", "Ga", "Ga", "Ga", "Ga", "Ga", "Ga"], "positions_angstrom": [[1.488, 1.514, 5.5], [1.488, 6.698, 5.5], [6.58, 1.514, 5.5], [6.58, 6.698, 5.5], [3.794, 4.166, 5.854], [3.794, 9.35, 5.854], [8.887, 4.166, 5.854], [8.887, 9.35, 5.854], [0.268, 0.239, 6.414], [0.268, 5.422, 6.414], [5.36, 0.239, 6.414], [5.36, 5.422, 6.414], [2.623, 2.762, 6.657], [2.623, 7.946, 6.657], [7.715, 2.762, 6.657], [7.715, 7.946, 6.657], [4.128, 1.546, 7.155], [4.128, 6.73, 7.155], [9.22, 1.546, 7.155], [9.22, 6.73, 7.155], [1.038, 3.871, 7.583], [1.038, 9.055, 7.583], [6.131, 3.871, 7.583], [6.131, 9.055, 7.583], [1.408, 1.202, 8.057], [1.408, 6.386, 8.057], [6.501, 1.202, 8.057], [6.501, 6.386, 8.057], [3.356, 3.508, 8.587], [3.356, 8.692, 8.587], [8.449, 3.508, 8.587], [8.449, 8.692, 8.587], [5.029, 2.372, 8.974], [5.029, 7.555, 8.974], [10.122, 2.372, 8.974], [10.122, 7.555, 8.974], [2.172, 4.947, 9.362], [2.172, 10.131, 9.362], [7.265, 4.947, 9.362], [7.265, 10.131, 9.362], [3.828, 0.927, 9.732], [3.828, 6.111, 9.732], [8.92, 0.927, 9.732], [8.92, 6.111, 9.732], [0.587, 3.844, 10.377], [0.587, 9.028, 10.377], [5.68, 3.844, 10.377], [5.68, 9.028, 10.377], [1.052, 1.325, 10.663], [1.059, 6.502, 10.687], [6.159, 1.32, 10.683], [6.146, 6.508, 10.682], [2.939, 4.254, 11.204], [2.938, 9.425, 11.23], [8.03, 4.24, 11.231], [8.025, 9.439, 11.227], [4.595, 0.222, 11.622], [4.582, 5.403, 11.613], [9.676, 0.232, 11.621], [9.687, 5.397, 11.63], [1.717, 2.83, 11.975], [1.718, 8.007, 12.032], [6.825, 2.811, 12.042], [6.818, 8.007, 11.997], [3.408, 1.702, 12.318], [3.386, 6.821, 12.426], [8.489, 1.644, 12.443], [8.506, 6.871, 12.353], [0.218, 3.915, 12.919], [0.187, 9.148, 12.954], [5.306, 3.974, 12.947], [5.32, 9.115, 12.926], [0.664, 1.311, 13.36], [0.66, 6.475, 13.406], [5.72, 1.294, 13.386], [5.748, 6.505, 13.411], [2.608, 3.688, 13.777], [2.564, 8.793, 13.822], [7.692, 3.609, 13.838], [7.691, 8.822, 13.842], [4.09, 2.379, 14.222], [4.152, 7.671, 14.251], [9.313, 2.506, 14.286], [9.26, 7.6, 14.225], [1.496, 4.995, 14.698], [1.385, 10.215, 14.623], [6.46, 4.965, 14.584], [6.535, 10.167, 14.642], [3.064, 0.9, 14.972], [2.96, 6.386, 15.278], [8.014, 1.192, 15.189], [8.191, 6.091, 15.019], [5.31, 3.414, 15.482], [4.932, 9.147, 15.433], [-0.185, 4.099, 15.43], [0.224, 8.665, 15.519], [18.424, 1.389, 17.214], [12.468, 3.532, 17.081], [10.471, 7.726, 17.304], [16.347, 5.815, 17.192], [14.551, 9.552, 17.321], [10.934, 1.278, 17.002], [15.275, 3.345, 17.428], [13.036, 7.21, 17.301], [19.226, 5.336, 16.774], [17.356, 9.338, 17.292], [17.754, 3.792, 18.435], [11.431, 5.426, 18.593], [9.468, 9.834, 18.588], [15.611, 7.658, 18.674], [13.452, 1.553, 18.48], [10.098, 3.164, 18.56], [14.112, 5.296, 18.631], [12.104, 9.641, 18.511], [18.311, 7.322, 18.557], [16.112, 1.112, 18.509], [10.458, 2.531, 20.945], [14.532, 4.605, 20.945], [12.495, 8.752, 20.945], [18.606, 6.678, 20.945], [16.569, 0.458, 20.945], [19.278, 0.126, 20.945], [13.167, 2.2, 20.945], [11.13, 6.347, 20.945], [17.241, 4.273, 20.945], [15.204, 8.42, 20.945], [9.439, 4.605, 22.37], [13.513, 6.678, 22.37], [11.476, 0.458, 22.37], [17.587, 8.752, 22.37], [15.55, 2.531, 22.37], [18.259, 2.2, 22.37], [12.148, 4.273, 22.37], [10.112, 8.42, 22.37], [16.222, 6.347, 22.37], [14.185, 0.126, 22.37], [18.606, 1.494, 24.727], [12.495, 3.568, 24.727], [10.458, 7.715, 24.727], [16.569, 5.641, 24.727], [14.532, 9.788, 24.727], [11.13, 1.163, 24.727], [15.204, 3.236, 24.727], [13.167, 7.383, 24.727], [19.278, 5.31, 24.727], [17.241, 9.457, 24.727], [17.587, 3.568, 26.152], [11.476, 5.641, 26.152], [9.439, 9.788, 26.152], [15.55, 7.715, 26.152], [13.513, 1.494, 26.152], [10.112, 3.236, 26.152], [14.185, 5.31, 26.152], [12.148, 9.457, 26.152], [18.259, 7.383, 26.152], [16.222, 1.163, 26.152]]}, "notes_on_the_results": {"warnings": ["Ga(010) is a costly face of α-Ga (1.32 J/m², against 0.75 for (100) by the same method), so it overstates how strongly gallium can hold."]}, "run_times": ["search of a film's placings with PET-MAD (156 atoms): 259 s on 16 vCPUs (AMD EPYC).", "r²SCAN+rVV10 relaxation of a slab, 5 runs (60 to 156 atoms): 150 to 770 s each on 16 vCPUs (AMD EPYC).", "r²SCAN+rVV10 levels of a slab (156 atoms): 228 s on 16 vCPUs (AMD EPYC)."]}